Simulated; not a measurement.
{"formula": "Cd7ZnTe8", "space_group": "F-43m", "property": "barrier to an atom's migration", "of": {"atom": "Te", "mechanism": "interstitial", "path": "the easiest"}, "method": {"name": "r²SCAN+rVV10 in a supercell, on paths from nudged elastic bands in the learned potential PET-MAD", "program": "The DFT code, with UPET 0.3.1 and ASE 3.30 for the paths", "known_error": "For insulators' own interstitials we have compared only four barriers with measurements, and plain r²SCAN was 0.2 to 0.4 eV too low for F in three fluorites, and 0.06 for Ag in AgBr."}, "notes": ["The barrier is the least energy, above the lowest form of one isolated interstitial, at which the hops that were found join into an endless path. The energy to make the interstitial, its binding to other defects, and zero-point motion are left out.", "The supercell has 64 atoms and repeats every 12.9 Å, with the crystal's lattice held. The supercell is neutral, but its interstitial may pass charge to the crystal's bands, and a real one may be charged.", "The potential's own values, the hops' lengths, the neighbours at the saddle and the size corrections come from structures that the learned potential PET-MAD relaxed and DFT didn't. The potential was trained on r²SCAN.", "Each energy has its own size correction, for the strain between the defect and its periodic copies, which the potential finds in a cell of 256 atoms.", "For such a defect a potential can be much farther from DFT than for a simple ion in a salt.", "An element's sites are numbered in the order in which the structure lists them.", "Fixed settings of the search for hops, unless a run says otherwise: BFGS relaxes the defect's forms to 0.015 eV/Å or for 150 steps, whichever comes first. A band starts with 5 to 9 images between its ends, and has springs of 1 eV/Å² and the improved tangent. FIRE moves it to 0.3 eV/Å or for 25 steps, and then, with its top image climbing and looser limits for the others, to 0.04 eV/Å or for 80 steps. A band that passes a resting place is split there. A top image that hasn't settled is then moved on its own, by BFGS. A hop is given up if its ends relax to other places, if over 0.12 eV/Å is left on its top image, or if an atom jumps over 2.2 Å between images. In a larger cell BFGS relaxes each form and saddle to 0.01 eV/Å or for 110 steps, with a saddle kept from moving along its band. Any band still running 120 minutes into the search is stopped, and so is any relaxation at 180 minutes.", "Fixed settings of DFT's correction of a hop: it takes up to 10 quasi-Newton steps, which start from the potential's force constants and move no atom over 0.2 Å. They end once the next is predicted to change the energy by under 0.02 eV, or 0.06 after the last that is allowed, and that change is added. A saddle whose first forces reach 0.15 eV/Å (rms) is also tested by a step off it, if any step is left.", "The values leave out spin–orbit coupling.", "The remaining notes are on the crystal's structure and ground state.", "Without spin–orbit coupling, a narrow gap in r²SCAN+rVV10 of a compound of Sb, Te, Hg or Tl can be too wide as well as too narrow.", "With spin–orbit coupling a gap in r²SCAN+rVV10 is usually too narrow, so it needn't be nearer the real one than the gap without."], "caution": "Some of these results are doubtful; see the notes after them.", "structure": {"cell": {"a": 12.924}, "sites": [["Cd", "4a", 0, 0, 0], ["Cd", "24g", 0.0015, 0.25, 0.25], ["Zn", "4b", 0.5, 0.5, 0.5], ["Te", "16e", 0.3804, 0.3804, 0.3804], ["Te", "16e", 0.8749, 0.8749, 0.8749]], "relaxed_in": "r²SCAN+rVV10", "starting_structure": "an ordered model of a disordered alloy, made by putting other elements into a structure from the Materials Project or the Crystallography Open Database and relaxing it with the learned potential PET-OMat"}, "values": {"barrier_eV": 0.34, "path_crosses_the_crystal": "in all three directions", "hops_calculated_in_DFT": [{"between": "form A and form A", "atoms_move_by_Å": [2.01, 1.47, 1.47], "saddle_above_the_lowest_form_eV": 0.34}], "neighbours_of_the_atom_that_moves_farthest": {"at_the_limiting_saddle": "1 Cd at 2.66 Å and 2 Te at 2.98 Å", "nearest_other_atom_there": "Cd at 3.52 Å", "nearest_Cd_there_had_they_not_moved": "1.95 Å"}, "size_correction_in_the_barrier_eV": -0.01, "by_the_learned_potential_alone": {"barrier_eV": 0.35, "energies_along_the_limiting_hop_without_size_correction_eV": [0.0, 0.12, 0.28, 0.36, 0.3, 0.12, 0.0], "limiting_hop_bows_by_Å": 0.2}}, "ground_state": {"method": "r²SCAN+rVV10", "program": "dft", "energy_above_hull_meV_per_atom": 7, "magnetic_order": "none"}, "notes_on_the_results": {"notes": ["As the potential relaxes it, without DFT, the interstitial can rest in several forms. Form A is a pair of Te atoms 2.79 Å apart, in place of one on a site of Te1. Form B, which is 0.30 eV higher, is a pair of Te atoms 2.71 Å apart, in place of one on a site of Te1. Form C, which is 0.42 eV higher, is a pair of Te atoms 2.79 Å apart, in place of one on a site of Te2. Form D, which is 0.45 eV higher, is a pair of Te atoms 2.78 Å apart, in place of one on a site of Te2.", "For the interstitial and the saddle, DFT's energy is that of a structure which the potential relaxed and DFT didn't, since DFT's forces on it were already small. The path also needs 1 other kind of hop, with a lower saddle, which this calculation left to the potential. The path that was followed crosses the crystal along ⟨110⟩. With other hops, which only the potential followed here and puts no higher than the limiting one, a path crosses the crystal in all three directions.", "The interstitial and the saddle were both started with a spin, and ended with none.", "On the potential's interstitial and saddle, r²SCAN+rVV10 found forces of 0.04 eV/Å (rms), so small that the energy to be gained by relaxing was only estimated.", "Joining hops into one network in all three directions takes 0.34 eV, by a calculation that rests partly on structures which only the potential relaxed.", "In the supercell the potential has 0.36 eV for the saddle that limits its own easiest path, and on the same structures, with no atom moved, a second potential, PET-OMat, has 0.28 eV.", "The search follows a limited number of forms and hops, and can miss a lower path. Of 40 candidate hops, 9 were followed to a saddle, and 3 of those proved to be several hops in a row.", "The remaining notes are on the crystal's structure and ground state.", "The ground state's band edges weren't searched for again with spin–orbit coupling, so its gap with that may be too wide."]}, "run_times": {"this_property": ["The learned potential PET-MAD, relaxations and nudged elastic bands for an interstitial's hops (65 atoms, at least 9 paths, minima and saddles relaxed again with 257 atoms): 11 min on 16 vCPUs (Intel Xeon).", "The learned potential PET-MAD, finite-difference Hessian to precondition DFT's steps, 2 runs (65 atoms): 40 to 48 s each on 4 vCPUs (Intel Xeon).", "r²SCAN+rVV10 single point, 2 runs (65 atoms, 1 k-point, spin-polarised): 35 s each on 16 vCPUs (AMD EPYC).", "Together these used 3.3 vCPU-hours."]}}